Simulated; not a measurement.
{"series": "Crystals of In2 with 4 ligands bound by 1 C, 1 ligand bound by 2 N and 2 O to 2 metal atoms", "what_changes": "the ligands, or the crystal's form", "about": "These values are gathered from the members' own records, and the series may have further members that aren't given here. A pair of members is compared in the methods that have both. The methods disagree on it if two put it in opposite orders, each by more than any stated margin, and it's otherwise too close to tell if one is within that margin. Signs are counted likewise. A percentage is null where the mean size is within the margin. Agreement between methods doesn't show that they're right.", "quantities": [{"quantity": "the static energy of sublimation, in kJ/mol", "methods_and_checks": ["Plane-wave PAW DFT in VASP 6.6.1, at 520 eV, without spin–orbit coupling. rev-vdW-DF2 relaxed the crystal, with its cell and in its starting symmetry unless a mode at Γ proved clearly unstable, and the free molecule. r²SCAN-D4, r²SCAN+rVV10 and, in all but the dearest crystals, PBE0-D4 are single points on those structures. The compound is taken to stay this crystal and to evaporate whole: melting, other crystal forms, the loss of a ligand and decomposition weren't calculated, so a value doesn't show that it can be sublimed. In a check against measurements, rev-vdW-DF2 met our marks for enthalpies and temperatures, but missed our mark for changes between like compounds. They're mostly halides, carbonyls, cyclopentadienyls and β-diketonates, with no amide or alkoxide. Some vibrations, single points and gases' shapes were redone after its first scores. On 69 measured crystals the enthalpy's mean error was 13% in rev-vdW-DF2, 13% in r²SCAN-D4, 19% in r²SCAN+rVV10 and 11% in PBE0-D4, with biases of +8%, +3%, +17% and +3%. Part of that is the measurements', as two of one compound differ by 13% on average, in the 39 that have several. In rev-vdW-DF2 the change between 92 like pairs was off by 14 kJ/mol (81% of its mean size), with the right sign in 40 of the 53 changes of 10 kJ/mol or more. On 29, the kelvins at which a measured pressure is reached were off by 8%, 12%, 8% and 12%, in that order of methods, and the pressures by a mean 1.0, 1.6, 1.0 and 1.7 powers of ten. For the 16 metal-organics, hypothetical packings included, log10 of the calculated pressure over the measured one averaged +1.2, +1.9, +0.1 and +2.4, and 9 M(acac)3's entropies of sublimation were 12 to 20% too high, which r²SCAN+rVV10's high enthalpies offset. Hypothetical packings were off by 24% in 25 enthalpies and 15% in 6 temperatures, in rev-vdW-DF2. The worst temperature, ZrBr4's, was off by -44%."], "members": [{"member": "In2(C4H10N2O2)(Me)4 (C4H10N2O2 is CN([O-])CCN(C)[O-]; Me is [CH3-]) in Pbcn, hypothetical, packed as its analogue in COD 7003667", "note": "In is larger than Ga, and has few and small ligands here, so the real compound may well form bridges, and be far less volatile.", "rev-vdW-DF2": 108.8, "r²SCAN-D4": 102.9, "r²SCAN+rVV10": 115.4, "PBE0-D4": 101.8}, {"member": "In2(C10H22N2O2)(Me)4 (C10H22N2O2 is CC(C)(C)N([O-])CCN([O-])C(C)(C)C; Me is [CH3-]) in C2/c, hypothetical, packed as its analogue in COD 7003668", "note": "In is larger than Ga, and has few and small ligands here, so the real compound may well form bridges, and be far less volatile.", "rev-vdW-DF2": 120.3, "r²SCAN-D4": 109.1, "r²SCAN+rVV10": 126.4, "PBE0-D4": 104.6}, {"member": "In2(C4H10N2O2)(iPr)4 (C4H10N2O2 is CN([O-])CCN(C)[O-]; iPr is C[CH-]C) in P-1, hypothetical, packed as its analogue in COD 7003669", "note": "In is larger than Ga, and has few and small ligands here, so the real compound may well form bridges, and be far less volatile.", "rev-vdW-DF2": 133.8, "r²SCAN-D4": 121.2, "r²SCAN+rVV10": 138.3, "PBE0-D4": 119.5}, {"member": "In2(C10H22N2O2)(iPr)4 (C10H22N2O2 is CC(C)(C)N([O-])CCN([O-])C(C)(C)C; iPr is C[CH-]C) in P2_1/c, hypothetical, packed as its analogue in COD 7003670", "note": "In is larger than Ga, and has few and small ligands here, so the real compound may well form bridges, and be far less volatile.", "rev-vdW-DF2": 143.9, "r²SCAN-D4": 125.1, "r²SCAN+rVV10": 147.1, "PBE0-D4": 118.7}], "agreement": {"margin": 2.0, "all methods": {"on_each_member's_sign": {"agree": 4, "disagree": 0}, "on_each_pair's_order": {"agree": 5, "disagree": 0, "too_close_to_tell": 1}}, "r²SCAN-D4 against rev-vdW-DF2": {"on_each_member's_sign": {"agree": 4, "disagree": 0}, "on_each_pair's_order": {"agree": 6, "disagree": 0}, "mean_difference": -12.1, "mean_absolute_difference_as_percent_of_the_mean_size": 9.6, "mean_absolute_difference_in_changes_between_members_as_percent_of_their_mean_size": 33.8}, "r²SCAN+rVV10 against rev-vdW-DF2": {"on_each_member's_sign": {"agree": 4, "disagree": 0}, "on_each_pair's_order": {"agree": 6, "disagree": 0}, "mean_difference": 5.1, "mean_absolute_difference_as_percent_of_the_mean_size": 4.0, "mean_absolute_difference_in_changes_between_members_as_percent_of_their_mean_size": 9.9}, "PBE0-D4 against rev-vdW-DF2": {"on_each_member's_sign": {"agree": 4, "disagree": 0}, "on_each_pair's_order": {"agree": 5, "disagree": 0, "too_close_to_tell": 1}, "mean_difference": -15.6, "mean_absolute_difference_as_percent_of_the_mean_size": 12.3, "mean_absolute_difference_in_changes_between_members_as_percent_of_their_mean_size": 47.1}}}]}